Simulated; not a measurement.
{"formula": "Ag6Zn6Sn", "space_group": "Immm", "property": "Mössbauer parameters", "of": {"nucleus": "119Sn"}, "method": {"name": "r²SCAN", "program": "dft", "known_error": "In our tests its isomer shifts missed 27 measured ones by 0.12 mm/s on average, and its splittings were typically a quarter off, and too large for tin(II)."}, "notes": ["The parameters are for atoms at rest. Velocities are for the γ ray of 23.87 keV. The splitting has the sign of eQVzz, for the excited level's tabulated quadrupole moment Q of −132 mb (Stone, IAEA, INDC(NDS)-0833, 2021).", "The isomer shift is against CaSnO₃ or SnO₂, from the density at the nucleus by a straight line that is fitted to the measured shifts of 27 sites. How well it ranks similar crystals hasn't been tested.", "Spin–orbit coupling is left out, which can move the gradients at and beside Sn. In our tests it moved some heavy elements' by next to nothing, and Bi's in Bi₂Se₃ by over half.", "The remaining notes are on the crystal's structure and ground state.", "r²SCAN puts grey tin, the reference for Sn, about 0.1 eV per atom too far below white tin, the metal (against the real difference in Mehl et al., arXiv:2010.07168). So a metal's formation energy can be about 0.1 eV too high for each Sn atom, as our fit to measured intermetallics also finds, with a wide scatter. That changes its energy above the hull only where elemental Sn is a competing phase."], "structure": {"cell": {"a": 5.133, "b": 8.882, "c": 9.461}, "sites": [["Ag", "4g", 0, 0.3423, 0], ["Ag", "4h", 0, 0.3165, 0.5], ["Ag", "4i", 0, 0, 0.3538], ["Zn", "4j", 0.5, 0, 0.2451], ["Zn", "8k", 0.25, 0.25, 0.25], ["Sn", "2a", 0, 0, 0]], "relaxed_in": "r²SCAN", "starting_structure": "a calculated one from the Alexandria database"}, "values": {"sites": {"Sn": {"isomer_shift_mm_per_s": 2.81, "quadrupole_splitting_mm_per_s": -1.07, "Vzz_1e21_V_per_m2": 12.7, "asymmetry": 0.27, "Vzz_axis": "along c (towards a neighbouring Ag)"}}}, "ground_state": {"method": "r²SCAN", "program": "dft", "energy_above_hull_meV_per_atom": 43, "magnetic_order": "none"}, "notes_on_the_results": {"notes": ["By Löwdin's projections, Sn's valence shell holds 1.84 s and 3.32 p electrons, of which the p orbital along the axis of Vzz holds 1.05 electrons, and the two across it 1.14 each on average. These counts move charge from anions to cations, so they compare only between sites with like neighbours, and to about 0.03 electron. In our tests an imbalance of under 0.2 electron followed the gradient poorly. In a few test crystals an s electron was worth about +3.6 mm/s of shift, and a p electron −0.4."]}, "run_times": {"this_property": ["r²SCAN single point with electric field gradients, 2 runs (13 atoms): 11 s (500 k-points) and 39 s (1,029 k-points) on 16 vCPUs (Intel Xeon).", "r²SCAN single point (13 atoms, 500 k-points): 17 s on 16 vCPUs (Intel Xeon).", "Together these used 18 vCPU-minutes."]}}